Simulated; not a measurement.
{"formula": "Ca2PdSi", "space_group": "Amm2", "property": "relaxed structure and formation energy", "method": {"name": "r²SCAN", "program": "dft", "known_error": "On alloys and other crystals with few anions or none in our tests, it missed measured formation enthalpies by 0.05 eV per atom and volumes by 1.5% on average. Its competing phases and elements may have used any of our builds. Put on one zero, their energies agreed within 0.13 meV per atom in nine of ten, but about one magnetic run in fifty ended in another state."}, "notes": ["A learned potential took the relaxation's first steps, and DFT finished it. No distortion of lower symmetry was looked for, except any that an order of spins or orbitals brings, so the crystal may be unstable against one.", "The hull is built from a list of measured and predicted phases of these elements, in the same method. Most of those were relaxed by a learned potential and then loosely by DFT, which in a few left the potential's cell as it was.", "In our tests the cohesive energies of 22 transition metals missed by 0.4 eV per atom on average, and a compound carries its elements' errors in proportion.", "The states at the Fermi level are averaged over about 0.1 eV.", "A label such as Ca1 counts that element's sites, in the structure's order.", "The formation energy is relative to fcc Ca, fcc Pd (ferromagnetic in r²SCAN, unlike the real metal; the moments lower that metal by about 10 meV per Pd atom) and diamond Si."], "caution": "Some of these results are doubtful; see the notes after them.", "structure": {"cell": {"a": 4.338, "b": 4.575, "c": 9.992}, "sites": [["Ca", "2a", 0, 0, 0], ["Ca", "2b", 0.5, 0, 0.2899], ["Pd", "2a", 0, 0, 0.696], ["Si", "2b", 0.5, 0, 0.5969]], "relaxed_in": "r²SCAN", "before_relaxation": {"source": "a calculated one from the Alexandria database", "space_group": "Amm2", "cell": {"a": 4.319, "b": 4.555, "c": 10.138}, "sites": [["Ca", "2a", 0, 0, 0], ["Ca", "2b", 0.5, 0, 0.2891], ["Pd", "2a", 0, 0, 0.6982], ["Si", "2b", 0.5, 0, 0.5935]]}}, "values": {"formation_energy_eV_per_atom": -0.656, "energy_above_hull_meV_per_atom": 67, "cohesive_energy_eV_per_atom": 3.89, "band_gap_eV": 0.0, "states_at_fermi_level_per_eV_per_atom": 0.54, "unenhanced_sommerfeld_coefficient_mJ_per_K2_per_mol_of_atoms": 1.27, "density_g_per_cm3": 3.6, "volume_Å3_per_atom": 24.78, "magnetic_order": "none", "dimensions_of_bonding": 3, "is_polar": true, "nearest_neighbours_Å": {"Pd–Si": 2.38, "Ca–Si": 2.99, "Ca–Pd": 3.01}, "neighbours": {"Ca1": "3 Pd (2 at 3.01 and 1 at 3.04 Å), 4 Si at 3.30 Å and 6 Ca (2 at 3.62 and 4 at 3.79 Å)", "Ca2": "3 Si (2 at 2.99 and 1 at 3.07 Å), 4 Pd at 3.29 Å and 6 Ca (2 at 3.62 and 4 at 3.79 Å)", "Pd": "2 Si at 2.38 Å (131° apart) and 7 Ca (2 at 3.01, 1 at 3.04 and 4 at 3.29 Å)", "Si": "2 Pd at 2.38 Å (131° apart) and 7 Ca (2 at 2.99, 1 at 3.07 and 4 at 3.30 Å)"}, "lowest_mixture_of_other_formulas": [{"formula": "Ca2Pd2Si", "space_group": "Fdd2", "share_of_atoms": 0.625, "formation_energy_eV_per_atom": -0.829, "structure_is_by_analogy": true}, {"formula": "Ca2Si", "space_group": "Pnma", "share_of_atoms": 0.375, "formation_energy_eV_per_atom": -0.544, "structure_is_from": "the Materials Project"}], "energy_above_that_mixture_meV_per_atom": 67}, "notes_on_the_results": {"notes": ["Another structure of this formula, one from Alexandria in space group P2_1/m, lies 15 meV per atom below the crystal. That structure has a formation energy of −0.670 eV per atom and 24.6 Å³ per atom, and is listed with 8 atoms in its primitive cell. On its own mesh of k-points, that structure's gap is zero in r²SCAN.", "No lower state came from starting with parallel or opposed spins. The first, coarse run had moments, which died in the relaxation."]}, "run_times": {"relaxation_and_ground_state": ["The learned potential PET-MAD, first guess at the structure, which DFT may not use (4 atoms): 10 s on 4 vCPUs (AMD EPYC).", "r²SCAN single point, 9 runs: from 9 s (4 atoms, 336 k-points, light settings) to 43 s (8 atoms, 168 k-points, spin-polarised, light settings) on 4 vCPUs (Intel Xeon), summing to 3.3 min.", "r²SCAN single point (8 atoms, 192 k-points, spin-polarised, light settings): 11 s on 16 vCPUs (AMD EPYC).", "r²SCAN relaxation, 2 runs (4 atoms, 8 steps): 19 s (420 k-points, spin-polarised) and 64 s (2,200 k-points) on 16 vCPUs (Intel Xeon).", "r²SCAN single point with band energies (4 atoms, 504 k-points, bands at 347 k-points): 26 s on 4 vCPUs (Intel Xeon).", "Together these used 41 vCPU-minutes."]}}